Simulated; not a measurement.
{"formula": "C16H19CrS2", "space_group": "P-1", "property": "Bader charges", "method": {"name": "r²SCAN+rVV10, with Bader's analysis of the density", "program": "our DFT code", "known_error": "In our tests on over 100 crystals, our DFT code's and VASP's mean charges of an element differed by 0.01 e in the median, and by about 0.3 e at most, in perchlorates, where our DFT code's match a calculation with all the electrons."}, "notes": ["Sites are numbered by element in the order of the structure's list, and are given only where an element's atoms differ by 0.05 e or more.", "A Bader charge is not an oxidation state: in a salt it's usually smaller, and in an alloy it also counts how the atoms share the space.", "Our own script averages the atoms' charges, and gives any maximum of the density on a bond between two like atoms of a non-metal or metalloid to those atoms.", "The remaining notes are on the crystal's structure and ground state.", "Without a U, the gap in r²SCAN+rVV10 of a compound with moments on an open d shell can be several times too narrow.", "r²SCAN+rVV10 can choose the wrong magnetic order, or give one to a crystal that really has none."], "structure": {"cell": {"a": 7.923, "b": 10.239, "c": 10.584, "alpha": 62.75, "beta": 70.75, "gamma": 81.31}, "sites": [["Cr", "2i", 0.0608, 0.0854, 0.0643], ["C", "2i", 0.0105, 0.7928, 0.798], ["C", "2i", 0.0678, 0.7058, 0.9273], ["C", "2i", 0.0852, 0.3326, 0.9459], ["C", "2i", 0.0835, 0.4342, 0.7911], ["C", "2i", 0.0866, 0.2168, 0.6481], ["C", "2i", 0.106, 0.3369, 0.5086], ["C", "2i", 0.1248, 0.8604, 0.6402], ["C", "2i", 0.1804, 0.1977, 0.1542], ["C", "2i", 0.2391, 0.2716, 0.9961], ["C", "2i", 0.2403, 0.1606, 0.6946], ["C", "2i", 0.2527, 0.6566, 0.9338], ["C", "2i", 0.2722, 0.3999, 0.4185], ["C", "2i", 0.2959, 0.1279, 0.254], ["C", "2i", 0.4081, 0.2215, 0.6015], ["C", "2i", 0.4243, 0.3418, 0.464], ["C", "2i", 0.4281, 0.2925, 0.9], ["H", "2i", -0.0124, 0.3824, 0.4735], ["H", "2i", 0.0284, 0.5895, 0.2336], ["H", "2i", 0.0679, 0.5474, 0.7782], ["H", "2i", 0.0853, 0.9742, 0.583], ["H", "2i", 0.1118, 0.8022, 0.579], ["H", "2i", 0.206, 0.4275, 0.7083], ["H", "2i", 0.2404, 0.0234, 0.3452], ["H", "2i", 0.2658, 0.8603, 0.6319], ["H", "2i", 0.2628, 0.5376, 0.9706], ["H", "2i", 0.2855, 0.68, 0.0138], ["H", "2i", 0.2825, 0.4951, 0.3126], ["H", "2i", 0.3062, 0.1996, 0.3026], ["H", "2i", 0.3527, 0.7098, 0.8263], ["H", "2i", 0.4306, 0.1076, 0.1943], ["H", "2i", 0.4395, 0.308, 0.7886], ["H", "2i", 0.4453, 0.61, 0.6064], ["H", "2i", 0.4844, 0.3904, 0.8881], ["H", "2i", 0.5121, 0.1994, 0.9467], ["H", "2i", 0.4746, 0.8242, 0.3614], ["S", "2i", 0.1268, 0.8537, 0.2372], ["S", "2i", 0.2222, 0.0131, 0.8733]], "relaxed_in": "r²SCAN+rVV10", "starting_structure": "a measured one from the Crystallography Open Database"}, "values": {"mean_charges_e": {"Cr": 1.31, "C": -0.08, "H": 0.04, "S": -0.41}, "charges_of_unlike_sites_e": {"C1": -0.15, "C2": -0.13, "C3": -0.14, "C4": -0.01, "C5": -0.16, "C6": -0.03, "C7": -0.01, "C8": -0.12, "C9": -0.15, "C10": -0.16, "C11": -0.01, "C12": -0.05, "C13": -0.02, "C14": -0.04, "C15": -0.04, "C16": -0.01, "H1": 0.05, "H2": 0.04, "H3": 0.03, "H4": 0.04, "H5": 0.03, "H6": 0.03, "H7": 0.04, "H8": 0.03, "H9": 0.03, "H10": 0.04, "H11": 0.04, "H12": 0.04, "H13": 0.03, "H14": 0.04, "H15": 0.04, "H16": 0.04, "H17": 0.01, "H18": 0.04, "H19": 0.07, "S1": -0.37, "S2": -0.44}, "mean_basin_volumes_Å3": {"Cr": 10.4, "C": 10.0, "H": 6.6, "S": 26.4}}, "ground_state": {"method": "r²SCAN+rVV10", "program": "our DFT code", "energy_above_hull_meV_per_atom": 120, "magnetic_order": "antiferromagnetic"}, "notes_on_the_results": {"notes": ["The basins leave out 3% of the cell, where the density is under 0.001 electrons per bohr³."]}, "run_times": {"this_property": ["Our DFT code, r²SCAN+rVV10 single point with Bader charges (76 atoms, 60 k-points, spin-polarised): 3.4 min on 16 vCPUs (AMD EPYC)."]}}